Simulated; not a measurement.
{"formula": "ZrFeRhAl", "space_group": "F-43m", "property": "relaxed structure and formation energy", "method": {"name": "r²SCAN", "program": "dft", "known_error": "On alloys and other crystals with few anions or none in our tests, it missed measured formation enthalpies by 0.05 eV per atom and volumes by 1.5% on average. Its competing phases and elements may have used one too. Put on one zero, their energies agreed within 0.13 meV per atom in nine of ten, but about one magnetic run in fifty ended in another state."}, "notes": ["A learned potential took the relaxation's first steps, and DFT finished it. No distortion of lower symmetry was looked for, except any that an order of spins or orbitals brings, so the crystal may be unstable against one.", "The hull is built from a list of measured and predicted phases of these elements, in the same method. Most of those were relaxed by a learned potential and then loosely by DFT, which in a few left the potential's cell as it was.", "In our tests the cohesive energies of 22 transition metals missed by 0.4 eV per atom on average, and a compound carries its elements' errors in proportion.", "Our list of phases has no other structure of this formula, so none was compared.", "r²SCAN puts the magnetic metals Cr, Fe and Co too low in energy beside many of their compounds, so one that has been made can seem unstable, most of all where that element is among its competing phases. In our tests, the formation energies of CoSb, Co₂P, Zr₂Co, HfCo₂, FeGe, FeSi and Cr₃Si lay about 0.1 to 0.2 eV per atom above measured ones, but those of Pt's alloys with Cr or Fe (CrPt₃, FePt, FePt₃ and Fe₃Pt) lay about as far below.", "Its gap is called direct or indirect in the zone of the magnetic cell, which is twice as large as the crystal's primitive cell and folds its bands.", "r²SCAN can choose the wrong magnetic order, or give one to a crystal that really has none."], "caution": "Some of these results are doubtful; see the notes after them.", "values": {"formation_energy_eV_per_atom": -0.617, "energy_above_hull_meV_per_atom": 93, "cohesive_energy_eV_per_atom": 5.46, "band_gap_eV": 0.26, "gap_is_direct": false, "least_direct_gap_eV": 0.32, "density_g_per_cm3": 7.8, "volume_Å3_per_atom": 14.74, "magnetic_order": "antiferromagnetic", "kind_of_order_is_decided_in_this_method": true, "net_moment_μB_per_formula_unit": 0.0, "dimensions_of_bonding": 3, "is_polar": false, "nearest_neighbours_Å": {"Fe–Al": 2.68, "Zr–Rh": 2.68}, "neighbours": {"Zr": "4 Rh at 2.68 Å, 4 Fe at 2.68 Å and 6 Al at 3.09 Å", "Fe": "4 Al at 2.68 Å, 4 Zr at 2.68 Å and 6 Rh at 3.09 Å", "Rh": "4 Zr at 2.68 Å, 4 Al at 2.68 Å and 6 Fe at 3.09 Å", "Al": "4 Fe at 2.68 Å, 4 Rh at 2.68 Å and 6 Zr at 3.09 Å"}, "lowest_mixture_of_other_formulas": [{"formula": "ZrFe2", "space_group": "Fd-3m", "share_of_atoms": 0.375, "formation_energy_eV_per_atom": -0.199, "structure_is_from": "the Materials Project"}, {"formula": "ZrRhAl", "space_group": "P-62m", "share_of_atoms": 0.375, "formation_energy_eV_per_atom": -0.918, "structure_is_by_analogy": true}, {"formula": "RhAl", "space_group": "Pm-3m", "share_of_atoms": 0.25, "formation_energy_eV_per_atom": -1.167, "structure_is_from": "the Materials Project"}], "energy_above_that_mixture_meV_per_atom": 93}, "structure": {"cell": {"a": 6.178}, "sites": [["Zr", "4a", 0, 0, 0], ["Fe", "4c", 0.25, 0.25, 0.25], ["Rh", "4d", 0.75, 0.75, 0.75], ["Al", "4b", 0.5, 0.5, 0.5]], "relaxed_in": "r²SCAN", "before_relaxation": {"source": "a calculated one from the Open Quantum Materials Database", "space_group": "F-43m", "cell": {"a": 6.196}, "sites": [["Zr", "4a", 0, 0, 0], ["Fe", "4c", 0.25, 0.25, 0.25], ["Rh", "4d", 0.75, 0.75, 0.75], ["Al", "4b", 0.5, 0.5, 0.5]]}}, "notes_on_the_results": {"notes": ["The formation energy is relative to ω-Zr (lower in r²SCAN than its usual form), ferromagnetic bcc Fe, fcc Rh and fcc Al.", "Calculated moments can open a gap as narrow as this crystal's in one that is really a metal, as r²SCAN's do in TaSe₂, though a real gap may also be wider."]}, "run_times": {"relaxation_and_ground_state": ["The learned potential PET-OMat, first guess at the structure, which DFT may not use (4 atoms): 8 s on 4 vCPUs (AMD EPYC).", "r²SCAN single point, 14 runs: from 4 s (4 atoms, 6×6×6 k-mesh, light settings) to 29 s (16 atoms, 64 k-points, spin-polarised, light settings) on 4 vCPUs (AMD EPYC), summing to 2.7 min.", "r²SCAN relaxation, 4 runs (4 atoms): from 6 s (7×7×7 k-mesh, 4 steps) to 14 s (8×8×8 k-mesh, spin-polarised, 6 steps) on 4 vCPUs (AMD EPYC), summing to 42 s.", "r²SCAN relaxation (8 atoms, 196 k-points, spin-polarised, 5 steps): 11 s on 16 vCPUs (AMD EPYC).", "r²SCAN single point, 3 runs (spin-polarised): from 7 s (4 atoms, 6×6×6 k-mesh) to 28 s (8 atoms, 256 k-points, light settings) on 4 vCPUs (AMD EPYC), summing to 45 s.", "r²SCAN relaxation, with its SCF unconverged, 2 runs (8 atoms, 256 k-points, spin-polarised, 1 step): 68 to 87 s each on 16 vCPUs (AMD EPYC).", "r²SCAN relaxation, 2 runs (8 atoms, 256 k-points, spin-polarised): 3.5 min (10 steps) and 5.4 min (9 steps) on 16 vCPUs (AMD EPYC).", "r²SCAN relaxation (4 atoms, 9×9×9 k-mesh, spin-polarised, 5 steps): 52 s on 4 vCPUs (AMD EPYC).", "r²SCAN single point with band energies (8 atoms, 432 k-points, bands at 98 k-points, spin-polarised): 14 s on 16 vCPUs (AMD EPYC).", "r²SCAN single point with band energies, 2 runs (8 atoms, 432 k-points, spin-polarised): 26 s (bands at 3 k-points) and 33 s (bands at 16 k-points) on 4 vCPUs (AMD EPYC).", "Together these used 3.6 vCPU-hours."]}}